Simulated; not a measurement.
{"formula": "RaCe2Te3", "space_group": "P-3m1", "property": "band gap", "method": {"name": "HSE06, without phonons or spin–orbit coupling", "program": "dft", "known_error": "In our tests HSE06 left no gap in two magnets that are measured to have one of about 1 eV or more."}, "notes": ["The calculation keeps the crystal's symmetry, so it could miss a gap that needs orbitals or charges to order, or atoms to pair.", "The remaining notes are on the crystal's structure and ground state.", "Nearly all the compounds of Ra from which the hull is built are copies of like elements' compounds, so a missing competing phase is likelier than usual.", "r²SCAN leaves the 4f electron of trivalent Ce at the Fermi level, which can make an insulator a metal. A partly filled 4f shell has several states in r²SCAN, and a calculation can end in one that is up to 0.1 eV per atom above the lowest.", "r²SCAN+rVV10 can give a metal moments that are too large, or that the real one lacks, and can choose the wrong order."], "caution": "The crystal's structure or ground state is in some doubt; see the notes after the results.", "values": {"band_gap_eV": 0.0}, "structure": {"cell": {"a": 4.668, "c": 11.716}, "sites": [["Ra", "1a", 0, 0, 0], ["Ce", "2d", "1/3", "2/3", 0.3506], ["Te", "1b", 0, 0, 0.5], ["Te", "2d", "1/3", "2/3", 0.806]], "relaxed_in": "r²SCAN+rVV10", "starting_structure": "a guess, made by putting other elements into a known structure and scaling its cell"}, "ground_state": {"method": "r²SCAN+rVV10", "program": "dft", "energy_above_hull_meV_per_atom": 32, "band_gap_eV": 0.0, "band_gap_with_spin_orbit_eV": 0.0, "magnetic_order": "ferromagnetic", "kind_of_order_is_decided_in_this_method": false}, "notes_on_the_results": {"notes": ["Neither spin has a gap at the Fermi level in HSE06.", "The remaining notes are on the crystal's structure and ground state.", "The magnetic order is undecided, since the lowest states are too close to rank with confidence."]}, "run_times": {"this_property": ["HSE06 single point with band energies (6 atoms, 72 k-points, bands at 7 k-points, spin-polarised): 4.1 min on 32 vCPUs (Intel Xeon).", "PBEsol+U single point, 2 runs (6 atoms, 9 k-points, spin-polarised): 16 to 32 s each on 4 vCPUs (Intel Xeon).", "PBEsol+U search for the lowest filling of the orbitals (6 atoms, 9 k-points, spin-polarised, light settings): 39 s on 4 vCPUs (Intel Xeon).", "HSE06 single point with band energies, with its SCF unconverged, 2 runs (6 atoms, 72 k-points, bands at 7 k-points, spin-polarised): 2.2 to 4.6 min each on 32 vCPUs (Intel Xeon).", "Together these used 6.0 vCPU-hours."]}}